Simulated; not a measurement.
{"molecule": "Mn(EtCp)(OH)", "what": "How (ethylcyclopentadienyl)(hydroxo)manganese ionises, takes up an electron and breaks into ions, in the gas", "formula": "C7H10MnO", "ligands": {"EtCp": "ethylcyclopentadienyl", "OH": "hydroxo"}, "about": "Each species is calculated as one molecule in vacuum, in its lowest form found. Molecules are chosen to fill series, and some have never been made.", "series": ["The ions of M(EtCp)(OH), in the gas", "The ions of Mn(OH)X, in the gas", "The ions of Mn(EtCp)X, in the gas", "The ions of Mn(EtCp)₂₋ₙ(OH)ₙ, in the gas", "Ions by the loss of EtCp from M(EtCp)(OH), in the gas", "Ions by the loss of X from Mn(OH)X, in the gas", "Ions by the loss of EtCp from Mn(EtCp)X, in the gas", "Ions by the loss of OH from M(EtCp)(OH), in the gas", "Ions by the loss of OH from Mn(OH)X, in the gas", "Ions by the loss of X from Mn(EtCp)X, in the gas"], "method": {"program": "PySCF 2.15.1, with density fitting. Our own code converges most of its orbitals, by direct minimisation, moves the atoms, and does some of its sums in a faster order.", "structures": "Relaxed in ωB97X-D3(BJ) and def2-TZVP (def2-SVP on C and H past 12 atoms), with core potentials beyond Kr, and with diffuse s and p functions for an anion. Differences of its forces gave the harmonic vibrations. Hirshfeld's charges and spins rest on spherical, spin-restricted Hartree–Fock atoms in their ground configurations, with fractional fillings.", "search": "A neutral's shapes, conformers and spins were searched with the learned potential OrbMol-v2, and then with DFT. Each ion was relaxed in its likely spins, first in def2-SVP, from the neutral's structure, from forms that the potential proposed and, with up to 8 atoms, from stretched and bent ones. It's the lowest form that any start reached, even if its bonds changed. Other isomers weren't searched for, and may lie lower.", "energies": "Differences of single points on those structures, with all electrons and scalar relativity (X2C), in x2c-TZVPPall with diffuse s, p and d functions (on H, x2c-TZVPall with a diffuse s). Each electronic state is the lowest found in ωB97X-D3(BJ), and the other methods start from it. Open shells are unrestricted, and so is a singlet where that was found to lower it. The main method is ωB97M-V, whose VV10 term is added after convergence, and B2GP-PLYP is a double hybrid. Each species has the spin that is lowest in ωB97M-V, unless all three other functionals put another lower. PBE0, and r²SCAN more so, tend to spread a hole or an extra electron too widely, which makes such ions too stable. An anion counts only if it holds its electron, in ωB97M-V and at its own structure, since the energy of one that doesn't depends on the basis.", "shared_terms": "Every method's value includes the same spin–orbit shift, from two-component X2C with Boettger's screening, in a split-valence basis, with 30% exact and 70% non-collinear Slater exchange, whose spin part is scaled where a transition metal's spin would otherwise change. In tests that scaling itself lowered a state by up to 0.14 eV (2% of an ionisation energy), and which states had it isn't recorded. The shift can also miss much of a degenerate level's lowering, which matters most in small radicals of heavy metals. Adiabatic values and thresholds are for 0 K, with the same unscaled zero-point energies. Vertical ones have none. An affinity is positive where the anion lies below the neutral.", "neutrals_whose_search_was_refined_in_PBE0-D3(BJ)_in_dft": ["Mn(EtCp)(OH)", "EtCp", "Mn(EtCp)", "OH"]}, "checks_against_measurements": ["On 24 measured vertical ionisation energies of transition metals' compounds (d⁰ and d¹⁰ halides and oxides, metallocenes and two carbonyls), ωB97M-V is off by a mean of 0.22 eV (2.3%), which passes the limit of 5% that was set beforehand, as do its trends. It had no case like this one, so this counts as unchecked.", "On 23 measured adiabatic ionisation energies of transition metals' compounds (small oxides, carbonyls, Cp compounds and three monofluorides), ωB97M-V is off by a mean of 0.22 eV (2.9%), which passes the limit of 5% that was set beforehand, as do its trends. It had no case like this one, so this counts as unchecked.", "On 36 measured adiabatic electron affinities of transition metals' compounds (mostly oxides and carbonyls, with only two halides), ωB97M-V is off by a mean of 0.20 eV (9.8%), which passes the limit of 12% that was set beforehand, as do its trends. It had no case like this one, so this counts as unchecked.", "On 14 measured vertical detachment energies (two thirds of them of metal halides' closed-shell anions), ωB97M-V is off by a mean of 0.13 eV (2.7%), but that is too few to judge. It gave no value for 1 more. Its mean signed error is -2.0%, and its largest is 0.22 eV. Its differences between related molecules are 17% off, and 5 of the 5 that are clearly not zero have the right sign. The other methods' mean errors are PBE0-D3(BJ) 11.1% on 14, r²SCAN-D4 15.0% on 14, B2GP-PLYP-D3(BJ) 5.4% on 14, CCSD(T) 1.2% on 14.", "On 16 measured thresholds of dissociative ionisation (of halomethanes, three hydrides and three carbonyls), ωB97M-V is off by a mean of 0.25 eV (2.1%), which passes the limit of 3% that was set beforehand, as do its trends. It had no case like this one, so this counts as unchecked.", "Vertical affinities and the other thresholds have no check of their own."], "check_of_the_search": "120 of these molecules, of up to 25 atoms, were drawn at random and calculated again from other starts, with twice the search. Of 63 main-group ones, 59 kept their ionisation energies and adiabatic affinity within 0.05 eV (about 0.5% of an ionisation energy), and in 1 a value changed by over 0.2 eV or only one search found the ion. Of 57 with a transition metal, 54 kept their ionisation energies and adiabatic affinity within 0.05 eV (about 0.5% of an ionisation energy), and in none a value changed by over 0.2 eV or only one search found the ion.", "check_in_a_second_code": "Psi4 1.11 repeated ωB97M-V's single points for 56 small molecules drawn at random, from its own first guess and with no search for the electronic state. Of 99 adiabatic ionisation energies and affinities, 88 agree within 0.02 eV (about 0.2% of an ionisation energy, or 1% of an affinity), and 9 differ by over 0.1 eV. In 8 of those Psi4's total energies are the higher, as they would be if it stopped in a higher state. The median difference is 0.3 meV. ", "doubts": ["Some of these results are doubtful; see the notes after them."], "ionisation": {"vertical_ionisation_energy": {"eV": {"ωB97M-V": 7.76, "PBE0-D3(BJ)": 7.62, "r²SCAN-D4": 7.34, "B2GP-PLYP-D3(BJ)": 7.9}, "agreement": "They agree on its sign, and span 0.56 eV (7% of ωB97M-V's).", "of_which_eV": {"spin–orbit": 0.0}}, "adiabatic_ionisation_energy": {"eV": {"ωB97M-V": 7.42, "PBE0-D3(BJ)": 7.31, "r²SCAN-D4": 7.01, "B2GP-PLYP-D3(BJ)": 7.66}, "agreement": "They agree on its sign, and span 0.65 eV (9% of ωB97M-V's).", "of_which_eV": {"zero-point": 0.01, "spin–orbit": 0.0}}, "the_ion's_relaxation_from_the_neutral's_structure_in_ωB97M-V_eV": -0.34, "the_orbital_that_is_emptied_in_ωB97M-V": {"percent_on": {"C 2p": 80, "Mn 3d": 13}, "rms_radius_Å": 1.9, "without_that_electron_it_is_a": "quintet"}}, "attachment": {"vertical_electron_affinity": {"eV": {"ωB97M-V": 0.14, "PBE0-D3(BJ)": 0.05, "r²SCAN-D4": 0.11, "B2GP-PLYP-D3(BJ)": -0.11}, "agreement": "They disagree on its sign, and span 0.25 eV (179% of ωB97M-V's).", "of_which_eV": {"spin–orbit": 0.0}}, "adiabatic_electron_affinity": {"eV": {"ωB97M-V": 0.4, "PBE0-D3(BJ)": 0.27, "r²SCAN-D4": 0.33, "B2GP-PLYP-D3(BJ)": 0.22}, "agreement": "They agree on its sign, and span 0.18 eV (45% of ωB97M-V's).", "of_which_eV": {"zero-point": 0.04, "spin–orbit": 0.0}}, "anion's_vertical_detachment_energy": {"eV": {"ωB97M-V": 0.71, "PBE0-D3(BJ)": 0.53, "r²SCAN-D4": 0.56, "B2GP-PLYP-D3(BJ)": 0.48}, "agreement": "They agree on its sign, and span 0.23 eV (32% of ωB97M-V's).", "of_which_eV": {"spin–orbit": 0.0}}, "the_ion's_relaxation_from_the_neutral's_structure_in_ωB97M-V_eV": -0.21, "the_extra_electron's_orbital_in_the_relaxed_anion_in_ωB97M-V": {"percent_on": {"Mn 4s": 54, "Mn 3d": 21, "beyond the free atoms' filled and partly filled shells": 21}, "rms_radius_Å": 2.5, "without_that_electron_it_is_a": "sextet"}}, "breaking": {"a_threshold_is": "The least energy that an electron has to bring, for two parts at rest in their lowest forms. An ion can appear later than that, since no barrier or rate of breaking is calculated, and attachment happens only at the molecule's resonances, which aren't calculated either. A negative threshold means that the step gives out energy. To break a bond into neutrals or an ion pair, an electron usually has to excite the molecule first, which can take several eV more than the energy given. Only the breaks that are listed were calculated, and another, such as one within a ligand or the loss of H2 or HX, may need less.", "breaks": [{"parts": [{"species": "Mn(OH)", "name": "hydroxomanganese", "spins": {"Mn(OH)": "septet", "Mn(OH)⁺": "sextet", "Mn(OH)⁻": "sextet"}, "in_ωB97M-V_eV": {"adiabatic ionisation energy": 7.36, "adiabatic electron affinity": 1.11}}, {"species": "EtCp", "name": "ethylcyclopentadienyl radical", "spins": {"EtCp": "doublet", "EtCp⁺": "triplet", "EtCp⁻": "singlet"}, "in_ωB97M-V_eV": {"adiabatic ionisation energy": 7.92, "adiabatic electron affinity": 1.67}}], "thresholds": [{"bond dissociation energy at 0 K": "Mn(EtCp)(OH) → Mn(OH) + EtCp", "eV": {"ωB97M-V": 3.28, "PBE0-D3(BJ)": 3.1, "r²SCAN-D4": 3.0, "B2GP-PLYP-D3(BJ)": 3.24}, "agreement": "They agree on its sign, and span 0.28 eV (9% of ωB97M-V's).", "of_which_eV": {"zero-point": -0.12, "spin–orbit": 0.0}}, {"dissociative ionisation": "e⁻ + Mn(EtCp)(OH) → Mn(OH)⁺ + EtCp + 2 e⁻", "eV": {"ωB97M-V": 10.64, "PBE0-D3(BJ)": 10.58, "r²SCAN-D4": 10.56, "B2GP-PLYP-D3(BJ)": 10.69}, "agreement": "They agree on its sign, and span 0.13 eV (1% of ωB97M-V's).", "of_which_eV": {"zero-point": -0.11, "spin–orbit": 0.0}, "dissociation_energy_of_Mn(EtCp)(OH)⁺_into_these_in_ωB97M-V_eV": 3.21}, {"dissociative ionisation": "e⁻ + Mn(EtCp)(OH) → Mn(OH) + EtCp⁺ + 2 e⁻", "eV": {"ωB97M-V": 11.2, "PBE0-D3(BJ)": 10.92, "r²SCAN-D4": 10.76, "B2GP-PLYP-D3(BJ)": 11.04}, "agreement": "They agree on its sign, and span 0.44 eV (4% of ωB97M-V's).", "of_which_eV": {"zero-point": -0.1, "spin–orbit": 0.0}, "dissociation_energy_of_Mn(EtCp)(OH)⁺_into_these_in_ωB97M-V_eV": 3.78}, {"dissociative attachment": "e⁻ + Mn(EtCp)(OH) → Mn(OH)⁻ + EtCp", "eV": {"ωB97M-V": 2.17, "PBE0-D3(BJ)": 2.28, "r²SCAN-D4": 2.26, "B2GP-PLYP-D3(BJ)": 2.3}, "agreement": "They agree on its sign, and span 0.13 eV (6% of ωB97M-V's).", "of_which_eV": {"zero-point": -0.12, "spin–orbit": 0.0}, "dissociation_energy_of_Mn(EtCp)(OH)⁻_into_these_in_ωB97M-V_eV": 2.57}, {"dissociative attachment": "e⁻ + Mn(EtCp)(OH) → Mn(OH) + EtCp⁻", "eV": {"ωB97M-V": 1.61, "PBE0-D3(BJ)": 1.49, "r²SCAN-D4": 1.43, "B2GP-PLYP-D3(BJ)": 1.51}, "agreement": "They agree on its sign, and span 0.18 eV (11% of ωB97M-V's).", "of_which_eV": {"zero-point": -0.14, "spin–orbit": 0.0}, "dissociation_energy_of_Mn(EtCp)(OH)⁻_into_these_in_ωB97M-V_eV": 2.01}, {"ion pair": "e⁻ + Mn(EtCp)(OH) → Mn(OH)⁺ + EtCp⁻ + e⁻", "eV": {"ωB97M-V": 8.97, "PBE0-D3(BJ)": 8.97, "r²SCAN-D4": 8.99, "B2GP-PLYP-D3(BJ)": 8.96}, "agreement": "They agree on its sign, and span 0.03 eV (0% of ωB97M-V's).", "of_which_eV": {"zero-point": -0.14, "spin–orbit": 0.0}}]}, {"parts": [{"species": "Mn(EtCp)", "name": "(ethylcyclopentadienyl)manganese", "spins": {"Mn(EtCp)": "septet", "Mn(EtCp)⁺": "sextet", "Mn(EtCp)⁻": "sextet"}, "in_ωB97M-V_eV": {"adiabatic ionisation energy": 6.42, "adiabatic electron affinity": 0.78}}, {"species": "OH", "name": "hydroxyl radical", "spins": {"OH": "doublet", "OH⁺": "triplet", "OH⁻": "singlet"}, "in_ωB97M-V_eV": {"adiabatic ionisation energy": 12.98, "adiabatic electron affinity": 1.7}}], "thresholds": [{"bond dissociation energy at 0 K": "Mn(EtCp)(OH) → Mn(EtCp) + OH", "eV": {"ωB97M-V": 4.29, "PBE0-D3(BJ)": 4.06, "r²SCAN-D4": 4.05, "B2GP-PLYP-D3(BJ)": 4.17}, "agreement": "They agree on its sign, and span 0.24 eV (6% of ωB97M-V's).", "of_which_eV": {"zero-point": -0.1, "spin–orbit": 0.0}}, {"dissociative ionisation": "e⁻ + Mn(EtCp)(OH) → Mn(EtCp)⁺ + OH + 2 e⁻", "eV": {"ωB97M-V": 10.71, "PBE0-D3(BJ)": 10.58, "r²SCAN-D4": 10.7, "B2GP-PLYP-D3(BJ)": 10.75}, "agreement": "They agree on its sign, and span 0.17 eV (2% of ωB97M-V's).", "of_which_eV": {"zero-point": -0.09, "spin–orbit": 0.0}, "dissociation_energy_of_Mn(EtCp)(OH)⁺_into_these_in_ωB97M-V_eV": 3.28}, {"dissociative ionisation": "e⁻ + Mn(EtCp)(OH) → Mn(EtCp) + OH⁺ + 2 e⁻", "eV": {"ωB97M-V": 17.26, "PBE0-D3(BJ)": 17.01, "r²SCAN-D4": 17.04, "B2GP-PLYP-D3(BJ)": 17.1}, "agreement": "They agree on its sign, and span 0.25 eV (1% of ωB97M-V's).", "of_which_eV": {"zero-point": -0.14, "spin–orbit": 0.0}, "dissociation_energy_of_Mn(EtCp)(OH)⁺_into_these_in_ωB97M-V_eV": 9.84}, {"dissociative attachment": "e⁻ + Mn(EtCp)(OH) → Mn(EtCp)⁻ + OH", "eV": {"ωB97M-V": 3.5, "PBE0-D3(BJ)": 3.51, "r²SCAN-D4": 3.72, "B2GP-PLYP-D3(BJ)": 3.38}, "agreement": "They agree on its sign, and span 0.34 eV (10% of ωB97M-V's).", "of_which_eV": {"zero-point": -0.13, "spin–orbit": 0.0}, "dissociation_energy_of_Mn(EtCp)(OH)⁻_into_these_in_ωB97M-V_eV": 3.9}, {"dissociative attachment": "e⁻ + Mn(EtCp)(OH) → Mn(EtCp) + OH⁻", "eV": {"ωB97M-V": 2.58, "PBE0-D3(BJ)": 2.48, "r²SCAN-D4": 2.44, "B2GP-PLYP-D3(BJ)": 2.43}, "agreement": "They agree on its sign, and span 0.15 eV (6% of ωB97M-V's).", "of_which_eV": {"zero-point": -0.09, "spin–orbit": 0.0}, "dissociation_energy_of_Mn(EtCp)(OH)⁻_into_these_in_ωB97M-V_eV": 2.98}, {"ion pair": "e⁻ + Mn(EtCp)(OH) → Mn(EtCp)⁺ + OH⁻ + e⁻", "eV": {"ωB97M-V": 9.0, "PBE0-D3(BJ)": 9.0, "r²SCAN-D4": 9.08, "B2GP-PLYP-D3(BJ)": 9.01}, "agreement": "They agree on its sign, and span 0.08 eV (1% of ωB97M-V's).", "of_which_eV": {"zero-point": -0.09, "spin–orbit": 0.0}}]}], "notes": ["In ωB97M-V the lowest dissociative ionisation here is e⁻ + Mn(EtCp)(OH) → Mn(OH)⁺ + EtCp + 2 e⁻, at 10.64 eV. It's the lowest in the other methods too.", "In ωB97M-V the lowest dissociative attachment here is e⁻ + Mn(EtCp)(OH) → Mn(OH) + EtCp⁻, at 1.61 eV. It's the lowest in the other methods too."]}, "structures": [{"species": "Mn(EtCp)(OH)", "spin": "sextet", "⟨S²⟩_in_ωB97M-V": 8.76, "in_ωB97X-D3(BJ)": {"parts": [{"part": "Mn", "count": 1, "Hirshfeld_charge_e": 0.43, "Hirshfeld_spin": 4.59}, {"part": "EtCp", "count": 1, "distances_Å": {"Mn–C": [2.344, 2.346, 2.35, 2.357, 2.371]}, "Hirshfeld_charge_e": -0.12, "Hirshfeld_spin": 0.26}, {"part": "OH", "count": 1, "distances_Å": {"Mn–O": 1.849}, "Hirshfeld_charge_e": -0.31, "Hirshfeld_spin": 0.15}], "angles_degrees": {"EtCp–Mn–O": [170]}, "zero_point_energy_eV": 4.15, "atoms_Å": "Mn 0.000 0.000 0.000; C 1.764 -0.975 1.223; C 1.387 -1.911 0.218; C 2.238 -2.376 -0.938; C 1.656 -2.002 -2.305; C 0.040 -2.299 0.486; C -0.404 -1.613 1.653; C 0.662 -0.788 2.108; H 2.742 -0.496 1.304; H 3.245 -1.942 -0.831; H 2.365 -3.470 -0.877; H 0.658 -2.447 -2.449; H 2.300 -2.353 -3.128; H 1.549 -0.908 -2.406; H -0.542 -3.019 -0.093; H -1.380 -1.721 2.128; H 0.648 -0.150 2.993; O -0.436 1.268 -1.273; H -0.949 2.070 -1.155"}}, {"species": "Mn(EtCp)(OH)⁺", "spin": "quintet", "⟨S²⟩_in_ωB97M-V": 6.33, "spins_relaxed": ["singlet", "triplet", "quintet", "septet"], "starts_relaxed": {"by the learned potential": 82, "by DFT": 8}, "in_ωB97X-D3(BJ)": {"parts": [{"part": "Mn", "count": 1, "Hirshfeld_charge_e": 0.54, "Hirshfeld_spin": 4.04}, {"part": "EtCp", "count": 1, "distances_Å": {"Mn–C": [2.243, 2.248, 2.263, 2.281, 2.303]}, "Hirshfeld_charge_e": 0.61, "Hirshfeld_spin": -0.22}, {"part": "OH", "count": 1, "distances_Å": {"Mn–O": 1.757}, "Hirshfeld_charge_e": -0.16, "Hirshfeld_spin": 0.18}], "angles_degrees": {"EtCp–Mn–O": [154]}, "zero_point_energy_eV": 4.157, "atoms_Å": "Mn 0.000 0.000 0.000; C 0.115 -1.015 2.064; C 1.423 -0.920 1.470; C 2.485 0.068 1.860; C 2.188 1.383 1.118; C 1.442 -1.743 0.289; C 0.150 -2.241 0.094; C -0.686 -1.783 1.214; H -0.206 -0.513 2.978; H 2.475 0.231 2.947; H 3.480 -0.312 1.585; H 2.227 1.252 0.016; H 2.928 2.166 1.343; H 1.207 1.809 1.409; H 2.302 -1.893 -0.367; H -0.190 -2.885 -0.720; H -1.741 -2.025 1.349; O -1.112 0.974 -0.950; H -1.569 1.011 -1.794"}}, {"species": "Mn(EtCp)(OH)⁻", "spin": "quintet", "⟨S²⟩_in_ωB97M-V": 6.51, "spins_relaxed": ["singlet", "triplet", "quintet", "septet"], "electronic_energies_of_other_low_spins_over_this_one_eV": {"septet": {"ωB97M-V": 0.41, "PBE0-D3(BJ)": 0.17, "r²SCAN-D4": 0.16, "B2GP-PLYP-D3(BJ)": 0.11}}, "starts_relaxed": {"by the learned potential": 60, "by DFT": 8}, "in_ωB97X-D3(BJ)": {"parts": [{"part": "Mn", "count": 1, "Hirshfeld_charge_e": -0.03, "Hirshfeld_spin": 3.91}, {"part": "EtCp", "count": 1, "distances_Å": {"Mn–C": [2.408, 2.427, 2.564, 2.592, 2.678]}, "Hirshfeld_charge_e": -0.57, "Hirshfeld_spin": 0.05}, {"part": "OH", "count": 1, "distances_Å": {"Mn–O": 1.889}, "Hirshfeld_charge_e": -0.4, "Hirshfeld_spin": 0.04}], "angles_degrees": {"EtCp–Mn–O": [139]}, "zero_point_energy_eV": 4.108, "atoms_Å": "Mn 0.000 0.000 0.000; C 1.981 -1.216 1.083; C 1.618 -2.133 0.062; C 2.465 -2.514 -1.128; C 1.817 -2.166 -2.474; C 0.287 -2.557 0.319; C -0.176 -1.902 1.497; C 0.876 -1.067 1.973; H 2.939 -0.695 1.155; H 3.437 -1.997 -1.045; H 2.693 -3.597 -1.100; H 0.872 -2.717 -2.608; H 2.481 -2.423 -3.319; H 1.570 -1.093 -2.527; H -0.295 -3.248 -0.296; H -1.154 -2.033 1.963; H 0.849 -0.448 2.870; O 0.009 0.856 -1.683; H -0.531 1.655 -1.672"}}], "notes_on_the_results": {"doubts": ["In the reference determinant of B2GP-PLYP-D3(BJ), Mn(EtCp)(OH)⁺ is a mixture of spins (⟨S²⟩ is 6.70, against 6.00 for a pure quintet), which makes B2GP-PLYP-D3(BJ) less sure.", "In ωB97M-V, Mn(EtCp)(OH)⁻ is a mixture of spins (⟨S²⟩ is 6.51, against 6.00 for a pure quintet), and no energy is corrected for that.", "The methods disagree on the spin of EtCp⁺: the singlet is lower in ωB97M-V, by up to 0.08 eV. The relaxed EtCp⁺ is taken as the triplet in every method.", "In ωB97M-V, Mn(EtCp)(OH)⁺ at the neutral's structure is a mixture of spins (⟨S²⟩ is 6.62, against 6.00 for a pure quintet), and no energy is corrected for that.", "In the reference determinant of B2GP-PLYP-D3(BJ), Mn(EtCp)(OH)⁻ at the neutral's structure is a mixture of spins (⟨S²⟩ is 6.96, against 6.00 for a pure quintet), which makes B2GP-PLYP-D3(BJ) less sure.", "In B2GP-PLYP-D3(BJ), Mn(EtCp)(OH)⁻ at the neutral's structure slid away from the electronic state that it started in."]}, "run_times": ["ωB97X-D3(BJ) relaxations of a neutral species, with its vibrations, and its single points in four functionals and with spin–orbit coupling, and its ions at that structure, its Hartree–Fock orbitals and its dipole in small fields, in PySCF, 3 runs (16 to 19 atoms): 939 to 2,146 s each on 8 vCPUs (AMD EPYC, Intel Xeon).", "search over the ions' shapes, conformers and spins, with the learned potential OrbMol-v2, 4 runs (3 to 19 atoms): 29 to 223 s each on 4 vCPUs (AMD EPYC).", "ωB97X-D3(BJ) relaxations of a cation, with its vibrations, and its single points in four functionals and with spin–orbit coupling, in PySCF, 3 runs (16 to 19 atoms): 622 to 3,016 s each on 8 vCPUs (AMD EPYC, Intel Xeon).", "ωB97X-D3(BJ) relaxations of an anion, with its vibrations, and its single points in four functionals and with spin–orbit coupling, in PySCF, 3 runs (16 to 19 atoms): 391 to 2,981 s each on 8 vCPUs (Intel Xeon).", "search over shapes, conformers and spins, with the learned potential OrbMol-v2 (3 atoms): 13 s on 4 vCPUs (AMD EPYC).", "ωB97X-D3(BJ) relaxations of a neutral species, with its vibrations, and its single points in four functionals and with spin–orbit coupling, and its ions at that structure, its Hartree–Fock orbitals and its dipole in small fields, in PySCF, 2 runs (2 to 3 atoms): 21 to 216 s each on 4 vCPUs (AMD EPYC).", "ωB97X-D3(BJ) relaxations of a cation, with its vibrations, and its single points in four functionals and with spin–orbit coupling, in PySCF, 2 runs (2 to 3 atoms): 16 to 116 s each on 4 vCPUs (AMD EPYC).", "ωB97X-D3(BJ) relaxations of an anion, with its vibrations, and its single points in four functionals and with spin–orbit coupling, in PySCF, 2 runs (2 to 3 atoms): 16 to 144 s each on 4 vCPUs (AMD EPYC)."]}